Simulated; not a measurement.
{"formula": "DyBi2O4I", "space_group": "P4/mmm", "property": "point defect", "of": {"defect": "Bi on Dy's site"}, "method": {"name": "DD-RSH-CAM supercell at one k-point, with the atoms held where r²SCAN left them after a search in PBEsol, and corrected for its size", "program": "VASP 6.6.1, with our DFT code for the band gap and the permittivities, and pydefect 0.10.1 for the correction"}, "notes": ["Charges from +2 to 0 were calculated, in a supercell of 64 atoms whose images lie 11.1 Å apart. There, at one mean-value k-point, away from Γ, VASP relaxed seven defect structures with PBEsol, and then, with r²SCAN, the best at each charge that the defect held. A relaxation stops, often at its first step in the second functional, once it is predicted to gain under 4 meV more in the first or 8 meV in the second, and that gain is counted. One that runs out of steps may have up to 50 meV left. The size correction (after Kumagai and Oba) uses a static permittivity of 18 to 29 by axis.", "VASP then ran DD-RSH-CAM on three of the defect's structures and on the perfect cell, with the atoms held. Those are the states that were stable in r²SCAN or might become so, and the hybrid hasn't tested any other charge. The valence-band top is the perfect cell's highest level, moved by r²SCAN's step from its k-point to the true top, and the gap of 2.6 eV is DD-RSH-CAM's by our DFT code. These values leave out spin–orbit coupling, which narrows the ground state's gap by 0.36 eV. The 4f electrons of Dy are held in the core, so any band edge, level or trapping that they would bring is left out. DD-RSH-CAM's share of exact exchange falls from 100% at short range to 17% at long range, which is the inverse of the crystal's electronic permittivity, and is half way between at 0.4 Å.", "Only the nearest neighbours are listed, so longer bonds may be left out.", "The remaining notes are on the crystal's structure and ground state.", "Dy is calculated as trivalent, with its 4f electrons held in the core, so their moment and levels are left out. Its PAW file is pslibrary's, regenerated with an added f projector that was set by agreement with VASP.", "The gap in r²SCAN is typically 20 to 30% too narrow, by our tests.", "With spin–orbit coupling a gap in r²SCAN is usually too narrow, so it needn't be nearer the real one than the gap without.", "The ground state's values with spin–orbit coupling are our DFT code's without it, plus the changes that VASP finds in r²SCAN, since our DFT code can't add it with our PAW files that hold 4f electrons in the core."], "caution": "Some of these results are doubtful; see the notes after them.", "values": {"host_band_gap_eV": 2.6, "stable_charges": [2, 1, 0], "further_charges_may_be_stable": true, "transition_levels": [{"charges": "+2/+1", "above_valence_band_eV": 0.05, "below_conduction_band_eV": 2.55}, {"charges": "+1/0", "above_valence_band_eV": 0.05, "below_conduction_band_eV": 2.54}]}, "structure": {"cell": {"a": 3.907, "c": 9.677}, "sites": [["Dy", "1a", 0, 0, 0], ["Bi", "2h", 0.5, 0.5, 0.2543], ["O", "4i", 0, 0.5, 0.1414], ["I", "1b", 0, 0, 0.5]], "relaxed_in": "r²SCAN", "starting_structure": "a measured one from the Crystallography Open Database"}, "ground_state": {"method": "r²SCAN", "program": "our DFT code", "energy_above_hull_meV_per_atom": 0, "magnetic_order_without_4f_moments": "none"}, "notes_on_the_results": {"notes": ["As the Fermi level rises through the gap, the defect's charge goes from +2 to +1, then 0. (+2/+1) lies 0.05 eV above the valence-band top and 2.55 eV below the conduction-band bottom. (+1/0) lies 0.05 eV above the valence-band top and 2.54 eV below the conduction-band bottom. No negative state was found to be stable in the gap.", "Counting from the valence-band top, the study from r²SCAN's energies, in HSE06's gap of 2.2 eV, has (+2/+1) at 0.11 eV; (+1/0) at 0.16 eV. That puts (+2/+1) 2.06 eV and (+1/0) 2.01 eV below HSE06's conduction-band bottom.", "At a charge of +2, it has 8 O at 2.30 Å, where Dy had 8 O at 2.39 Å. At a charge of +1, with one unpaired electron, it has 8 O at 2.38 Å, where Dy had 8 O at 2.39 Å. At a charge of 0, it has 8 O at 2.45 Å, where Dy had 8 O at 2.39 Å.", "No run was made at a negative charge, since the search stops where PBEsol shows no level of the defect's own for more electrons, so such a state isn't ruled out. That near the valence-band top, and at so high a charge, (+2/+1) may not lie in the gap at all, given the error of the correction for the cell's size.", "The charge +1 is stable by only 0.01 eV, which is within this method's error, so it may not be stable at all. In our tests on nine oxides of Zn, Cd or main-group metals, DD-RSH-CAM's gap was always wider than the measured one, by 0.7 eV on average. So this gap may be too wide, and levels may lie nearer one edge or both than is given.", "The remaining notes are on the crystal's structure and ground state.", "The ground state's band edges weren't searched for again with spin–orbit coupling, so its gap with that may be too wide."], "on_the_method": {"known_error": "This sort of defect wasn't checked systematically, but donors' levels deeper than 0.1 eV were 0.4 eV from measured ones on average, and anion vacancies' 0.2 eV."}}, "run_times": {"this_property": ["Our DFT code, r²SCAN DFPT permittivity and Born charges with their ground state (8 atoms, 100 k-points, 400-point k-mesh for the field's response in a reduced basis, 864-point k-mesh for the sum of the electric susceptibility): 2.3 min on 4 vCPUs (AMD EPYC).", "Our DFT code, RPA@r²SCAN dielectric matrix at one q-point with its ground state (8 atoms, 4 k-points, 1,326 empty bands, 150 eV screening cutoff): 19 s on 16 vCPUs (AMD EPYC).", "Our DFT code, DD-RSH-CAM single point (8 atoms, 64 k-points): 25 s on 16 vCPUs (AMD EPYC).", "Our DFT code, DD-RSH-CAM's screened stand-in single point with band energies (8 atoms, 64 k-points, bands at 1 k-point): 40 s on 16 vCPUs (AMD EPYC).", "Our DFT code, r²SCAN single point, 2 runs (8 atoms): 6 s (64 k-points) and 8 s (256 k-points) on 4 vCPUs (AMD EPYC).", "Our DFT code, HSE06 single point with band energies (8 atoms, 64 k-points, bands at 1 k-point): 21 s on 16 vCPUs (AMD EPYC).", "Our DFT code, r²SCAN single point with band energies (8 atoms, 128 k-points, bands at 4 k-points): 7 s on 4 vCPUs (AMD EPYC).", "Our DFT code, r²SCAN DFPT Γ-point phonons, permittivity and Born charges with their ground state (8 atoms, 100 k-points, 400-point k-mesh for the field's response in a reduced basis, 864-point k-mesh for the sum of the electric susceptibility): 1.9 min on 16 vCPUs (AMD EPYC).", "pydefect, finite-size charge corrections, 8 runs: 2 to 3 s each on 4 vCPUs, summing to 20 s.", "Its runs, timed or not, include those on the perfect crystal, and the semilocal search for the defect's structures."]}}